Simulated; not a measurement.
{"formula": "CaSO3", "space_group": "Ama2", "property": "spin–orbit splittings at the band edges", "method": {"name": "r²SCAN with spin–orbit coupling", "program": "dft", "known_error": "In our tests on 11 semiconductors with no atom heavier than tellurium, r²SCAN's split-off energies were typically 5% under the measured ones (in Carrier and Wei, arXiv:cond-mat/0403409), while its gaps are usually too narrow, and its spin splittings have had only one test against measurement (Sakano et al., arXiv:1205.3005)."}, "notes": ["The bands, and so the gap, were made self-consistent with spin–orbit coupling, with no atom moved.", "Coordinates of k are in the reciprocal axes of the conventional cell.", "The remaining notes are on the crystal's structure and ground state.", "The gap in r²SCAN is typically 20 to 30% too narrow, by our tests."], "values": {"r²SCAN_gap_without_the_coupling_eV": 5.21, "r²SCAN_gap_with_the_coupling_eV": 5.21, "valence_top_at": "zone-boundary point k = (0, 0.5, 0.5)", "conduction_bottom_at": "near k = (0.5, 0.35, 0.46)", "valence_spin_splitting_meV": 0, "valence_spin_splitting_coefficient_α_eV_Å": "under 0.05", "conduction_spin_splitting_meV": 2}, "structure": {"cell": {"a": 8.321, "b": 7.001, "c": 4.793}, "sites": [["Ca", "4a", 0, 0, 0], ["S", "4b", 0.25, 0.0731, 0.4666], ["O", "4b", 0.25, 0.0747, 0.7865], ["O", "8c", 0.1008, 0.1893, 0.3868]], "relaxed_in": "r²SCAN", "starting_structure": "a calculated one from the Alexandria database"}, "ground_state": {"method": "r²SCAN", "program": "dft", "energy_above_hull_meV_per_atom": 142, "magnetic_order": "none"}, "notes_on_the_results": {"notes": ["Without the coupling, neither edge is a threefold level that lies clear of the other bands, so no split-off energy is given.", "Spins at the valence edge: the band's two branches lie within 1 meV of each other. Near the zone-boundary point k = (0, 0.5, 0.5) they have no splitting that is linear in k, or one with a coefficient under 0.05 eV Å. The fit gives about 0.011, which is too small to be resolved here.", "Spins at the conduction edge: the band's two branches lie 2.2 meV apart. The edge lies 0.142 Å⁻¹ from the zone-boundary point k = (0.5, 0.5, 0.5), where time reversal makes them meet, and 5.0 meV lower than the band there. That is more than the splitting, so the edge has been moved by something else, and no linear coefficient describes it.", "The remaining notes are on the crystal's structure and ground state.", "Another structure of this formula, one built by analogy with a form of CaSeO₃, in space group P2_1/c, lies 57 meV per atom below the crystal."]}, "run_times": {"this_property": ["r²SCAN+SOC single point with band energies (10 atoms, 96 k-points, with a search for the band edges over many further k-points): 18 s on 16 vCPUs (AMD EPYC)."]}}